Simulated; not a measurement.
{"formula": "CuPdSbS3", "space_group": "P2_12_12_1", "property": "point defect", "of": {"defect": "Sn on Sb's site"}, "method": {"name": "r²SCAN supercell at one k-point, searched from several starting structures in PBEsol, corrected for its size, and set against HSE06's band edges", "program": "VASP 6.6.1, with our DFT code for the band edges and the permittivity, and pydefect 0.10.1 for the correction"}, "notes": ["Charges from +1 to −1 were calculated, in a supercell of 96 atoms whose images lie 12.6 Å apart. There, at one mean-value k-point, away from Γ, VASP relaxed eight defect structures with PBEsol, and then, with r²SCAN, the best at each charge that the defect held. A relaxation stops, often at its first step in the second functional, once it is predicted to gain under 4 meV more in the first or 8 meV in the second, and that gain is counted. One that runs out of steps may have up to 50 meV left. The size correction (after Kumagai and Oba) uses a static permittivity of 20 to 29 by axis.", "This method has missed carriers that trap themselves on low-spin Co in its oxides, so it may miss one on Pd here, and a level near a band edge may in truth be deeper.", "The remaining notes are on the crystal's structure and ground state.", "r²SCAN puts Cu's and Ag's filled d levels too high, so such a compound's gap is typically 0.6 to 1.1 eV too narrow, and can close."], "caution": "Some of these results are doubtful; see the notes after them.", "values": {"host_band_gap_eV": 1.34, "stable_charges": [0, -1], "further_charges_may_be_stable": true, "transition_levels": [{"charges": "0/-1", "above_valence_band_eV": null, "below_conduction_band_eV": null}], "formation_energy_with_fermi_level_at_valence_band_top_eV": {"+1": 1.02, "0": null, "-1": 1.04}, "formation_energy_with_fermi_level_in_mid_gap_eV": 0.37, "growth_for_these_energies": {"favours_the_defect": "most", "chemical_potentials_from_elements_at_0_K_eV": {"Sn": -0.81, "Sb": -0.41}, "in_equilibrium_with": ["solid PdS from the Materials Project", "solid PdSbS from the Materials Project", "solid SnS₂ from the Materials Project", "solid Cu₃SnS₄ from Alexandria"]}, "unpaired_electrons": {"0": 1, "-1": 0}}, "structure": {"cell": {"a": 5.013, "b": 7.557, "c": 12.714}, "sites": [["Cu", "4a", 0.0266, 0.1184, 0.4361], ["Pd", "4a", 0.0059, 0.6303, 0.7508], ["Sb", "4a", 0.0417, 0.1241, 0.1278], ["S", "4a", 0.2203, 0.1284, 0.9134], ["S", "4a", 0.2284, 0.6295, 0.9161], ["S", "4a", 0.2491, 0.379, 0.7054]], "relaxed_in": "r²SCAN", "starting_structure": "a calculated one from the Open Quantum Materials Database"}, "ground_state": {"method": "r²SCAN", "program": "our DFT code", "energy_above_hull_meV_per_atom": 0, "magnetic_order": "none"}, "notes_on_the_results": {"notes": ["Aligned by the mean electrostatic potential, HSE06's valence-band top lies 0.50 eV below r²SCAN's, and its conduction-band bottom 0.15 eV above r²SCAN's, whose gap is 0.70 eV with the supercell's settings. These values leave out spin–orbit coupling, which narrows the ground state's gap by 0.03 eV. Unless it is said below, a deep level stays put while those edges move, so its depth changes by that edge's shift.", "It isn't clear whether one of its orbitals shifts with a band edge from r²SCAN to HSE06, which leaves its acceptor level (between 0.12 and 0.62 eV above the valence-band top) unsettled.", "At a charge of −1, it has 4 S at 2.63 to 2.90 Å, where Sb had 4 S at 2.52 to 2.87 Å. At a charge of 0, with one unpaired electron and 32% of the atoms' spin on one Sn, two Pd and one S, it has 4 S at 2.59 to 2.88 Å, where Sb had 4 S at 2.52 to 2.87 Å.", "At a charge of 0 the defect can capture an electron from the conduction-band bottom, which frees 0.72 eV. Its luminescence isn't settled, since its level (0/−1) turns on whether one of its orbitals moves with a band edge, which is in doubt, so these numbers are only for information. The atoms then move, by 1.2 amu^½ Å in mass-weighted distance, and give 0.06 eV to phonons, so the emission peaks at 0.66 eV. Of that relaxation, 0.03 eV is the correction for the cell's size, mostly for the ions' polarisation beyond it. The motion and its forces are only those within the cell. They relax too little within the cell for the phonons' energy to be told from noise, but by a classical estimate the band is 0.13 eV wide at half its height at 300 K. As it came, that energy is 21 meV, for a Huang–Rhys factor of 2.9, which is only for information. The two states' parabolas cross 1.7 eV up, which is the classical barrier to capture without light. Any error in HSE06's gap passes into these energies.", "These numbers aren't settled, and are only for information. With the Fermi level at the valence-band top, the formation energy came out at 0.42 eV at a charge of 0. Counted from the valence-band top, the runs put the level (0/−1) at 0.62 eV.", "With the Fermi level less than 0.30 eV below the conduction-band bottom its energy is below zero, so it would form until it had pushed the Fermi level back.", "At a charge of +1, where it isn't stable, the last carriers may be the band's own, which only so small a cell holds near the defect. Only the nearest neighbours are listed, so longer bonds may be left out."], "on_the_method": {"known_error": "Twenty donors' levels were 0.15 eV from measured ones on average, but the seven deeper than 0.1 eV were 0.4 off and the worst 1.4; formation energies were 0.5 eV off for Schottky and Frenkel pairs, nearly all in halides, and a like calculation of neutral oxygen vacancies was 0.8 eV off."}}, "run_times": {"this_property": ["Our DFT code, r²SCAN single point (24 atoms, 24 k-points): 25 s on 4 vCPUs (Intel Xeon 6975P-C).", "Our DFT code, HSE06 single point with band energies (24 atoms, 54 k-points, bands at 3 k-points): 5.2 min on 32 vCPUs (Intel Xeon).", "Our DFT code, r²SCAN single point with band energies (24 atoms, 48 k-points, bands at 4 k-points): 47 s on 4 vCPUs (Intel Xeon).", "Our DFT code, r²SCAN DFPT Γ-point phonons, permittivity and Born charges with their ground state (24 atoms, 96 k-points, further k-points of its own for the field's response): 9.1 min on 16 vCPUs (Intel Xeon).", "pydefect, finite-size charge corrections, 16 runs: 2 to 4 s each on 4 vCPUs, summing to 40 s.", "Its runs, timed or not, include those on the perfect crystal, and any on an element, but not those behind its hull of competing phases."]}}